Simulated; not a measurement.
{"formula": "Sr2NbMoO6", "space_group": "C2/m", "property": "refractive index and optical absorption", "method": {"name": "r²SCAN+U by independent particles, moved to HSE06's gap, without excitons, local fields, phonons or spin–orbit coupling", "program": "dft", "known_error": "We have no test on magnets, and in our tests on 54 other crystals with direct gaps over 1.2 eV, it missed the refractive index measured below the gap by 3% on average."}, "notes": ["In a magnet one shift for all transitions is crude, and those within an ion's own shell, which colour many such crystals, are missing. Its magnetic order, with its orbitals, has less symmetry than the given structure, and so adds to any difference between polarisations. Domains, or warmth, would average that part out.", "The onsets share the error of HSE06's gap. In our one test on a magnet of a 4d or 5d metal HSE06's gap was about 2 eV wider than the measured one, and in 44 magnetic insulators of 3d metals it missed by 0.7 eV on average.", "The remaining notes are on the crystal's structure and ground state.", "A non-collinear magnetic order, of which none was calculated, may be lower.", "The gap in r²SCAN+U may be too narrow, but a U on Mo or W can also open a gap in a crystal that is really a metal.", "r²SCAN+U can choose the wrong magnetic order, or give one to a crystal that really has none."], "caution": "Some of these results are doubtful; see the notes after them.", "structure": {"cell": {"a": 9.859, "b": 5.691, "c": 5.743, "beta": 125.45}, "sites": [["Sr", "4i", 0.25, 0, 0.7558], ["Nb", "2a", 0, 0, 0], ["Mo", "2d", 0, 0.5, 0.5], ["O", "4i", 0.2423, 0, 0.3087], ["O", "8j", 0.0356, 0.2443, 0.7937]], "relaxed_in": "r²SCAN+U (U = 2.7 eV on Mo)", "starting_structure": "a calculated one, made by putting other elements into a structure from the Materials Project or the Crystallography Open Database and relaxing it with the learned potential PET-OMat"}, "values": {"refractive_index_at_long_wavelengths": 2.4, "electronic_permittivity": 5.75, "refractive_index_at_589_nm": 2.82, "refractive_index_at_589_nm_by_polarisation": {"perpendicular to the bc plane": 2.76, "at 40° from b": 2.79, "at 40° from c": 2.9}, "birefringence_at_long_wavelengths": 0.058, "birefringence_at_589_nm": 0.147, "abbe_number": null, "onset_of_direct_absorption_at_1_per_μm_eV": 2.41, "onset_above_band_gap_eV": 0.96, "onset_of_direct_absorption_at_10_per_μm_eV": 2.5, "direct_absorption_at_589_nm_per_μm": 0.08, "efficiency_of_an_ideal_solar_cell_0.5_μm_thick_by_direct_absorption_percent": 8.7}, "ground_state": {"method": "r²SCAN+U", "program": "dft", "energy_above_hull_meV_per_atom": 0, "magnetic_order": "antiferromagnetic"}, "notes_on_the_results": {"notes": ["Every transition is moved down by 0.20 eV, which makes the least direct gap 1.85 eV, as in HSE06. The band gap in HSE06 is 1.44 eV, and without phonons nothing is absorbed between the two.", "The transition across r²SCAN+U's least direct gap is weak: its Kane energy 2|p|²/m is 0.03 eV, as a mean over polarisations. That is summed over the 2 transitions within about 0.03 eV of the lowest. The first transition at that point whose mean Kane energy is 1 eV or more lies 0.71 eV higher.", "Direct absorption that is under 1 per μm, but can still matter in a thick piece, begins at the least direct gap of 1.85 eV.", "The polarisations' onsets lie close together: their spread, from where one reaches 1 per μm to where all do, is 0.07 eV.", "Up to 9 eV, the mean ε₂, smoothed, has peaks of 13 at 2.7 eV, 6.7 at 5.2 eV, 4.7 at 6.5 eV and 6.2 at 8.3 eV.", "Light of 589 nm lies above the direct gap, so the index there is the real part of a complex one, which we haven't tested and which can change fast with the wavelength. The mean index rises by 1.5835 from 656 to 486 nm, for an Abbe number of 1.2, which doesn't count, since the crystal absorbs at or near those wavelengths.", "Sunlight (AM1.5G) offers 31.1 mA/cm² above the band gap of 1.44 eV, of which a film 500 nm thick on a mirror, with no reflection at its front, absorbs 8.5 by direct transitions. With only the radiative loss of a perfect absorber with that gap, a film's efficiency would be 8.7%. With so indirect a gap a real film also absorbs with a phonon's help, as silicon does, and could be far more efficient.", "HSE06 can hold up moments and open a false gap in a compound of a 4d or 5d metal that is really a metal, as many ruthenates and molybdates are.", "The remaining notes are on the crystal's structure and ground state.", "The lowest calculated mixture of competing phases rests on the fitted energy of Mo, with which that metal's compounds are usually off by 0.1 eV for each of its atoms, and seldom by over 0.3. Alloys and other metal-rich compounds of Mo are left out in r²SCAN+U, and one of them might lower the mixture.", "In its magnetic order, a distortion shifts atoms by up to 0.04 Å, which is averaged out in the structure that is given."]}, "run_times": {"this_property": ["HSE06 single point with band energies (20 atoms, 36 k-points, bands at 6 k-points, spin-polarised): 52 s on 16 vCPUs (AMD EPYC).", "PBEsol+U single point (20 atoms, 12 k-points, spin-polarised): 8 s on 4 vCPUs (AMD EPYC).", "HSE06 single point (20 atoms, 36 k-points, spin-polarised): 3.5 min on 16 vCPUs (AMD EPYC).", "r²SCAN+U single point with independent-particle optics, 2 runs (20 atoms, 150 k-points, spin-polarised): 66 s (1 k-point for the optics, 69 empty bands) and 26 min (98 empty bands) on 16 vCPUs (AMD EPYC).", "Together these used 8.5 vCPU-hours."]}}